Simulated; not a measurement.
{"formula": "CaNb2O6", "space_group": "Pbcn", "property": "pair of antisites", "of": {"defect": "Ca and Nb on each other's sites", "charge": 0}, "method": {"name": "r²SCAN supercell, relaxed in a fixed cell", "program": "dft", "known_error": "It wasn't checked against measurement; in seven tests a larger cell changed it by up to 0.34 eV, and may change it by more where the two atoms aren't neighbours or leave their sites."}, "notes": ["Two nearby atoms of unlike elements, from among Ca and Nb, were exchanged in a supercell of 144 atoms that repeats every 11.6 Å, and all atoms were relaxed in the fixed cell.", "Only the neutral defect was calculated, though in a crystal with a gap a charged one may cost less.", "The remaining notes are on the crystal's structure and ground state.", "In a wide-gap oxide of Ti, V, Nb, Ta, Mo or W, the gap in r²SCAN is typically 0 to 15% below the measured edge of absorption, by our tests."], "values": {"energy_to_exchange_two_nearby_atoms_eV": 2.4}, "structure": {"cell": {"a": 15.001, "b": 5.783, "c": 5.218}, "sites": [["Ca", "4c", 0, 0.2224, 0.25], ["Nb", "8d", 0.1651, 0.3137, 0.7008], ["O", "8d", 0.0883, 0.0985, 0.5953], ["O", "8d", 0.0997, 0.4305, 0.9913], ["O", "8d", 0.243, 0.3599, 0.3766]], "relaxed_in": "r²SCAN", "starting_structure": "a measured one from the Crystallography Open Database"}, "ground_state": {"method": "r²SCAN", "program": "dft", "energy_above_hull_meV_per_atom": 0, "magnetic_order": "none"}, "notes_on_the_results": {"notes": ["The cheapest pair is Ca–Nb (3.46 Å), whose exchange takes 2.40 eV.", "The mean distance to the atoms that were nearest to each site goes from 2.37 to 2.15 Å with Nb on Ca's site (6 O, which end at 1.77 to 2.52 Å) and from 1.88 to 2.22 Å with Ca on Nb's site (3 O). The distances that shorten by 0.4 Å or more, to under 3.6 Å, are 1 Nb–O from 2.35 to 1.77 Å, 1 Nb–O from 2.80 to 2.13 Å, 2 O–O from 3.07 to 2.65 Å, 2 O–O from 3.44 to 2.87 Å and 1 O–O from 3.69 to 3.04 Å.", "The crystal's gap in r²SCAN is 4.23 eV, and the swap leaves 2.0 empty states in it, about 3.7 eV above the valence band. Further empty levels lie down to about 0.1 eV under the conduction band, and its filled levels lie up to about 0.2 eV above the valence band.", "A learned potential (PET-OMat) gave DFT its first guesses, and found no other low minimum by pushing the atoms around this pair, leaving aside any in which it goes back. Also relaxed: Ca–Nb (3.82 Å), 0.91 eV higher; Ca–Nb (3.66 Å), 1.36 eV higher."]}, "run_times": {"this_property": ["Choice of a supercell: 1 s on 16 vCPUs (Intel Xeon).", "The learned potential PET-OMat, relaxations of a supercell with an antisite pair (144 atoms, 3 defect positions): 4.2 min on 16 vCPUs (AMD EPYC).", "r²SCAN relaxation in a fixed cell, 2 runs (144 atoms, 4 k-points, 7 steps): 5 s each on one H100 GPU.", "r²SCAN relaxation in a fixed cell, 2 runs (144 atoms, 4 k-points): 47 s (6 steps) and 1.9 min (8 steps) on 16 vCPUs.", "r²SCAN single point, 3 runs (144 atoms, 4 k-points, spin-polarised): 5 s each on one H100 GPU, summing to 14 s.", "r²SCAN single point, 3 runs (144 atoms): from 1.7 min (4 k-points, spin-polarised) to 2.1 min (16 k-points) on 16 vCPUs (AMD EPYC), summing to 5.6 min.", "r²SCAN single point, 3 runs: from 22 s (36 atoms, 16 k-points) to 3.1 min (144 atoms, 4 k-points, spin-polarised) on 4 vCPUs, summing to 4.0 min.", "Together these used 3.6 vCPU-hours and 24 s of an H100.", "Its runs, timed or not, include those on the perfect crystal."]}}